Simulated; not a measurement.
{"formula": "CaCoGa5", "space_group": "P4/mmm", "property": "plasma frequency and Fermi velocity", "method": {"name": "r²SCAN", "program": "The DFT code and BoltzTraP2 26.3.1", "known_error": "In our tests on 28 metals, its plasma frequencies missed the measured ones by 13% in the median and were mostly too high, most of all in the magnets Fe and FeSn, at 1.7 and 2.6 times the measured."}, "notes": ["BoltzTraP2 interpolated the bands from 405 irreducible k-points. The sums over the Fermi surface are at 300 K, without spin–orbit coupling. The plasma frequency is Drude's, unscreened. All electrons are taken to have one mean free path λ, which isn't calculated. Correlations that make electrons heavier are left out.", "The remaining notes are on the crystal's structure and ground state.", "r²SCAN puts the magnetic metals Cr, Fe and Co too low in energy beside many of their compounds, so one that has been made can seem unstable, most of all where that element is among its competing phases."], "values": {"plasma_frequency_eV": 4.74, "rms_fermi_velocity_1e5_m_per_s": 6.59, "resistivity_times_mean_free_path_1e-16_ohm_m2": 15.3, "lowest_plasma_frequency_eV": 4.08, "highest_plasma_frequency_eV": 5.03, "resistivity_times_mean_free_path_along_best_axis_1e-16_ohm_m2": 13.5, "resistivity_times_mean_free_path_along_worst_axis_1e-16_ohm_m2": 20.9}, "structure": {"cell": {"a": 4.2, "c": 6.779}, "sites": [["Ca", "1a", 0, 0, 0], ["Co", "1b", 0, 0, 0.5], ["Ga", "1c", 0.5, 0.5, 0], ["Ga", "4i", 0, 0.5, 0.3113]], "relaxed_in": "r²SCAN", "starting_structure": "a calculated one from the Alexandria database"}, "ground_state": {"method": "r²SCAN", "program": "dft", "energy_above_hull_meV_per_atom": 71, "magnetic_order": "none"}, "notes_on_the_results": {"notes": ["The plasma frequency is 5.03 eV in the ab plane and 4.08 along c, with a root mean square of 4.74. On their own k-mesh, these sums have 0.34 states per eV and atom at the Fermi level.", "The resistivity times λ is 13.5 × 10⁻¹⁶ Ω m² in the ab plane and 20.9 along c, with a harmonic mean of 15.3."]}, "run_times": {"this_property": ["r²SCAN single point with band energies, 2 runs (7 atoms, 384 k-points): 10 s (bands at 75 k-points) and 15 s (bands at 168 k-points) on 4 vCPUs (AMD EPYC).", "r²SCAN single point with band energies, 3 runs (7 atoms, 384 k-points): from 8 s to 9 s (both of those: bands at 320 k-points) on 16 vCPUs (AMD EPYC), summing to 25 s.", "BoltzTraP2, band interpolation and Boltzmann transport, 3 runs (7 atoms): from 8 s (6 bands, 75 irreducible k-points) to 9 s (6 bands, 405 irreducible k-points) on 4 vCPUs (AMD EPYC), summing to 26 s.", "Together these used 10 vCPU-minutes."]}}